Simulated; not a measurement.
{"formula": "BeAl2Po4", "space_group": "I-4", "property": "Bader charges", "method": {"name": "r²SCAN+rVV10, with Bader's analysis of the density", "program": "our DFT code", "known_error": "In our tests on over 100 crystals, our DFT code's and VASP's mean charges of an element differed by 0.01 e in the median, and by about 0.3 e at most, in perchlorates, where our DFT code's match a calculation with all the electrons."}, "notes": ["A Bader charge is not an oxidation state: in a salt it's usually smaller, and in an alloy it also counts how the atoms share the space.", "Our own script averages the atoms' charges, and gives any maximum of the density on a bond between two like atoms of a non-metal or metalloid to those atoms.", "The values leave out spin–orbit coupling.", "The remaining notes are on the crystal's structure and ground state.", "Nearly all the compounds of Po from which the hull is built are copies of like elements' compounds, so a missing competing phase is likelier than usual.", "Without spin–orbit coupling, the gap in r²SCAN+rVV10 of a compound of Pb, Bi or Po can be far wider than the real one, as it is in PbTe and Bi₂Te₃.", "With spin–orbit coupling a gap in r²SCAN+rVV10 is usually too narrow, so it needn't be nearer the real one than the gap without."], "values": {"mean_charges_e": {"Be": 1.45, "Al": 1.74, "Po": -1.23}, "mean_basin_volumes_Å3": {"Be": 4.1, "Al": 11.0, "Po": 48.5}}, "structure": {"cell": {"a": 6.035, "c": 12.092}, "sites": [["Be", "2a", 0, 0, 0], ["Al", "2b", 0, 0, 0.5], ["Al", "2c", 0, 0.5, 0.25], ["Po", "8g", 0.2164, 0.2581, 0.8703]], "relaxed_in": "r²SCAN+rVV10", "starting_structure": "a guess, made by putting other elements into another crystal's structure, with its cell estimated from like compounds, by learned potentials and a fit to DFT's volumes"}, "ground_state": {"method": "r²SCAN+rVV10", "program": "our DFT code", "energy_above_hull_meV_per_atom": 0, "magnetic_order": "none"}, "run_times": {"this_property": ["Our DFT code, r²SCAN+rVV10 single point with Bader charges (7 atoms, 200 k-points): 52 s on 4 vCPUs (Intel Xeon)."]}}